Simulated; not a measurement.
{"formula": "Sr2YIrO6", "space_group": "Fm-3m", "property": "Bader charges", "method": {"name": "r²SCAN, with Bader's analysis of the density", "program": "our DFT code", "known_error": "In our tests on over 100 crystals, our DFT code's and VASP's mean charges of an element differed by 0.01 e in the median, and by about 0.3 e at most, in perchlorates, where our DFT code's match a calculation with all the electrons."}, "notes": ["A Bader charge is not an oxidation state: in a salt it's usually smaller, and in an alloy it also counts how the atoms share the space.", "Our own script averages the atoms' charges, and gives any maximum of the density on a bond between two like atoms of a non-metal or metalloid to those atoms.", "Electrons between the atoms, as in an electride, count as an atom's unless the density has a maximum there.", "The values leave out spin–orbit coupling.", "The remaining notes are on the crystal's structure and ground state.", "Without a U, r²SCAN can turn an insulating oxide or halide with moments into a metal.", "The magnetic orders were compared without spin–orbit coupling, which is strong on Ir, and can change which is lowest.", "r²SCAN can give a metal moments that are too large, or that the real one lacks, and can choose the wrong order."], "caution": "The crystal's structure or ground state is in some doubt; see the notes after the results.", "structure": {"cell": {"a": 8.234}, "sites": [["Sr", "8c", 0.25, 0.25, 0.25], ["Y", "4a", 0, 0, 0], ["Ir", "4b", 0.5, 0.5, 0.5], ["O", "24e", 0.2641, 0, 0]], "relaxed_in": "r²SCAN", "starting_structure": "a calculated one from the Open Quantum Materials Database"}, "values": {"mean_charges_e": {"Sr": 1.65, "Y": 2.17, "Ir": 2.1, "O": -1.26}, "mean_basin_volumes_Å3": {"Sr": 17.5, "Y": 11.4, "Ir": 10.7, "O": 13.7}}, "ground_state": {"method": "r²SCAN", "program": "our DFT code", "energy_above_hull_meV_per_atom": 33, "magnetic_order": "ferromagnetic"}, "notes_on_the_results": {"notes": ["The remaining notes are on the crystal's structure and ground state.", "The crystal lies 33 meV per atom above another structure of this formula, one from the Materials Project in space group P2_1/c.", "The Ir ions lie on a symmetry axis and, by a rough count from the net moment, may have their d level partly filled. Uniform strains that split it led to no clearly lower state, but no run started from a Jahn–Teller distortion that alternates from ion to ion. So r²SCAN could have missed a gap that needs such a distortion, or an order of the orbitals or charges.", "Spin–orbit coupling takes the ground state's density of states at the Fermi level from 0.28 to 0.22 per eV per atom.", "By the formula's charges, its Ir has four 5d electrons, and in an octahedron spin–orbit coupling usually leaves such an ion with no moment (J = 0). So the real crystal may well have no moments on Ir, and no order of them. In our tests K₂OsBr₆ and Ba₂YIrO₆ kept their moments even with the coupling, though both are really non-magnetic (Warzanowski et al., doi:10.1103/PhysRevB.108.125120, 2023; and Hammerath et al., arXiv:1707.06027, 2017)."]}, "run_times": {"this_property": ["Our DFT code, r²SCAN single point with Bader charges (10 atoms, 1,024 k-points, spin-polarised): 34 s on 4 vCPUs (AMD EPYC)."]}}